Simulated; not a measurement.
{"formula": "K2LiAlP2", "space_group": "Ibam", "property": "point defect", "of": {"defect": "Ba on K's site"}, "method": {"name": "HSE06 supercell at one k-point, with the atoms held where r²SCAN left them after a search in PBEsol, and corrected for its size", "program": "VASP 6.6.1, with our DFT code for the band gap and the permittivities, and pydefect 0.10.1 for the correction"}, "notes": ["Charges from +1 to −1 were calculated, in a supercell of 60 atoms whose images lie 12.1 Å apart. There, at one mean-value k-point, away from Γ, VASP relaxed eleven defect structures with PBEsol, and then, with r²SCAN, the best at each charge that the defect held. A relaxation stops, often at its first step in the second functional, once it is predicted to gain under 4 meV more in the first or 8 meV in the second, and that gain is counted. One that runs out of steps may have up to 50 meV left. The size correction (after Kumagai and Oba) uses a static permittivity of 8.3 to 11.1 by axis.", "Only the nearest neighbours are listed, so longer bonds may be left out.", "The remaining notes are on the crystal's structure and ground state.", "The gap in r²SCAN is typically 20 to 30% too narrow, by our tests."], "caution": "Some of these results are doubtful; see the notes after them.", "structure": {"cell": {"a": 6.145, "b": 14.741, "c": 6.092}, "sites": [["K", "8j", 0.2265, 0.1741, 0], ["Li", "4a", 0, 0, 0.25], ["Al", "4b", 0.5, 0, 0.25], ["P", "8j", 0.2207, 0.4114, 0]], "relaxed_in": "r²SCAN", "starting_structure": "a calculated one from the Materials Project"}, "values": {"host_band_gap_eV": 2.64, "stable_charges": [1, 0], "further_charges_may_be_stable": true, "transition_levels": [{"charges": "+1/0", "above_valence_band_eV": 2.33, "below_conduction_band_eV": 0.31}]}, "ground_state": {"method": "r²SCAN", "program": "our DFT code", "energy_above_hull_meV_per_atom": 0, "magnetic_order": "none"}, "notes_on_the_results": {"notes": ["VASP then ran HSE06 on three of the defect's structures and on the perfect cell, with the atoms held. Those are the states that were stable in r²SCAN or might become so, and the hybrid hasn't tested any other charge. The valence-band top is the perfect cell's highest level, moved by r²SCAN's step from its k-point to the true top, and the gap of 2.6 eV is HSE06's by our DFT code.", "As the Fermi level rises through the gap, the defect's charge goes from +1 to 0. (+1/0) lies 2.33 eV above the valence-band top and 0.31 eV below the conduction-band bottom. No negative state was found to be stable in the gap (though the crossing (0/−1) lies only 0.13 eV inside the conduction band).", "Counting from the valence-band top, the study from r²SCAN's energies, in the same gap, has (+1/0) at 2.32 eV.", "At a charge of +1, it has 6 P at 3.23 to 3.79 Å, 2 Li at 3.33 Å, 2 Al at 3.42 Å and 6 K at 3.87 to 4.18 Å, where K had 2 Li at 3.29 Å, 6 P at 3.29 to 3.89 Å, 2 Al at 3.43 Å and 6 K at 3.79 to 4.13 Å. At a charge of 0, with one unpaired electron and 38% of the atoms' spin on one Ba, it has 6 P at 3.28 to 3.97 Å, 2 Li at 3.42 Å, 2 Al at 3.52 Å and 6 K at 3.69 to 4.17 Å, where K had 2 Li at 3.29 Å, 6 P at 3.29 to 3.89 Å, 2 Al at 3.43 Å and 6 K at 3.79 to 4.13 Å.", "At a charge of −1 the extra electrons spread widely from each of the search's usual starting structures that settled in PBEsol, whose conduction band lies too low. So four distorted starting structures were relaxed again at a k-point where that band lies 0.24 eV higher. None gave a settled structure with those electrons localised in the gap. A DX centre isn't ruled out.", "HSE06 often makes so wide a gap too narrow, by a few tenths of an eV or, in the widest, by over 2 eV, so levels may lie further from one edge or both than is given, and one just inside the true gap may be missed."], "on_the_method": {"known_error": "Twenty donors' levels were 0.13 eV from measured ones on average, but the eight deeper than 0.1 eV were 0.3 off and the worst 1.2."}}, "run_times": {"this_property": ["Our DFT code, r²SCAN single point (12 atoms, 32 k-points): 4 s on 4 vCPUs (AMD EPYC).", "Our DFT code, HSE06 single point with band energies (12 atoms, 32 k-points, bands at 8 k-points): 2.7 min on 16 vCPUs (Intel Xeon).", "Our DFT code, r²SCAN single point with band energies (12 atoms, 64 k-points, bands at 4 k-points): 10 s on 4 vCPUs (Intel Xeon).", "Our DFT code, r²SCAN DFPT Γ-point phonons, permittivity and Born charges with their ground state (12 atoms, 64 k-points, further k-points of its own for the field's response): 33 s on 4 vCPUs (AMD EPYC).", "pydefect, finite-size charge corrections, 14 runs: 2 to 3 s each on 4 vCPUs (AMD EPYC), summing to 36 s.", "Its runs, timed or not, include those on the perfect crystal, and the semilocal search for the defect's structures."]}}